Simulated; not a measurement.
{"series": "Exchange of hydroxide, oxide or water for Cl⁻, and a proton, to give Pt(IV) with 3 × chloride, at a net charge of q", "what_changes": "the net charge q, by protons", "about": "These values are gathered from the members' own records, and the series may have further members that aren't given here. A pair of members is compared in the methods that have both. The methods disagree on it if two put it in opposite orders, each by more than any stated margin, and it's otherwise too close to tell if one is within that margin. Signs are counted likewise. A percentage is null where the mean size is within the margin. Agreement between methods doesn't show that they're right.", "quantities": [{"quantity": "log₁₀ K of exchange, with 12 outer waters", "methods_and_checks": ["Single points in def2-TZVPD and SMD water, with any CCSD(T) in a local approximation (DLPNO) and near its basis limit, on B3LYP-D4's structures and vibrations of the lowest forms that a learned potential proposed, at 25 °C. Any CCSD(T) has ωB97M-V's outer waters. All methods share their arrangements, which scatter by about 6 kJ/mol a solute, so small differences between members may be chance. We found too few measured constants of this sort to check it. As a rough guide, this is the check of our binding constants. Against 553 binding constants that were measured, or follow from measured constants, ωB97M-V's values with 12 outer waters were 2.5 powers of ten off on average (50% of their mean size), with a mean error of +1.8."], "members": [{"member": "q = 0", "note": "[PtCl₂(OH)₂(H₂O)₂] + Cl⁻ + H⁺ ⇌ [PtCl₃(OH)(H₂O)₂] + H₂O.", "ωB97M-V": 4.9, "PBE0-D3(BJ)": 4.4, "r²SCAN-D4": 2.8, "CCSD(T)": 6.8}, {"member": "q = −2", "note": "[PtCl₂(OH)₄]²⁻ + Cl⁻ + H⁺ ⇌ [PtCl₃(OH)₃]²⁻ + H₂O.", "ωB97M-V": 5.7, "PBE0-D3(BJ)": 5.4, "r²SCAN-D4": 4.1, "CCSD(T)": 7.5}], "agreement": {"margin": 0.5, "all methods": {"on_each_member's_sign": {"agree": 2, "disagree": 0}, "on_each_pair's_order": {"agree": 1, "disagree": 0}}, "PBE0-D3(BJ) against ωB97M-V": {"on_each_member's_sign": {"agree": 2, "disagree": 0}, "on_each_pair's_order": {"agree": 1, "disagree": 0}, "mean_difference": -0.4, "mean_absolute_difference_as_percent_of_the_mean_size": 7.5, "mean_absolute_difference_in_changes_between_members_as_percent_of_their_mean_size": 25.0}, "r²SCAN-D4 against ωB97M-V": {"on_each_member's_sign": {"agree": 2, "disagree": 0}, "on_each_pair's_order": {"agree": 1, "disagree": 0}, "mean_difference": -1.85, "mean_absolute_difference_as_percent_of_the_mean_size": 34.9, "mean_absolute_difference_in_changes_between_members_as_percent_of_their_mean_size": 62.5}, "CCSD(T) against ωB97M-V": {"on_each_member's_sign": {"agree": 2, "disagree": 0}, "on_each_pair's_order": {"agree": 1, "disagree": 0}, "mean_difference": 1.85, "mean_absolute_difference_as_percent_of_the_mean_size": 34.9, "mean_absolute_difference_in_changes_between_members_as_percent_of_their_mean_size": 12.5}}}, {"quantity": "log₁₀ K of exchange, with no outer waters", "methods_and_checks": ["Single points in def2-TZVPD and SMD water, with any CCSD(T) in a local approximation (DLPNO) and near its basis limit, on B3LYP-D4's structures and vibrations of the lowest forms that a learned potential proposed, at 25 °C. Each species' form was chosen by ωB97M-V, allowing for outer waters, and so needn't be its lowest without them, or in another method. We found too few measured constants of this sort to check it. As a rough guide, this is the check of our binding constants. Against 553 binding constants that were measured, or follow from measured constants, ωB97M-V's values with no outer waters were 9.3 powers of ten off on average (185% of their mean size), with a mean error of +9.3."], "members": [{"member": "q = 0", "note": "[PtCl₂(OH)₂(H₂O)₂] + Cl⁻ + H⁺ ⇌ [PtCl₃(OH)(H₂O)₂] + H₂O.", "ωB97M-V": 9.6, "PBE0-D3(BJ)": 12.9, "r²SCAN-D4": 11.2, "LC-ωPBE-D3(BJ)": 12.8, "CCSD(T)": 13.2}, {"member": "q = −2", "note": "[PtCl₂(OH)₄]²⁻ + Cl⁻ + H⁺ ⇌ [PtCl₃(OH)₃]²⁻ + H₂O.", "ωB97M-V": 12.5, "PBE0-D3(BJ)": 15.9, "r²SCAN-D4": 14.4, "LC-ωPBE-D3(BJ)": 15.4, "CCSD(T)": 16.0}], "agreement": {"margin": 0.5, "all methods": {"on_each_member's_sign": {"agree": 2, "disagree": 0}, "on_each_pair's_order": {"agree": 1, "disagree": 0}}, "PBE0-D3(BJ) against ωB97M-V": {"on_each_member's_sign": {"agree": 2, "disagree": 0}, "on_each_pair's_order": {"agree": 1, "disagree": 0}, "mean_difference": 3.35, "mean_absolute_difference_as_percent_of_the_mean_size": 30.3, "mean_absolute_difference_in_changes_between_members_as_percent_of_their_mean_size": 3.4}, "r²SCAN-D4 against ωB97M-V": {"on_each_member's_sign": {"agree": 2, "disagree": 0}, "on_each_pair's_order": {"agree": 1, "disagree": 0}, "mean_difference": 1.75, "mean_absolute_difference_as_percent_of_the_mean_size": 15.8, "mean_absolute_difference_in_changes_between_members_as_percent_of_their_mean_size": 10.3}, "LC-ωPBE-D3(BJ) against ωB97M-V": {"on_each_member's_sign": {"agree": 2, "disagree": 0}, "on_each_pair's_order": {"agree": 1, "disagree": 0}, "mean_difference": 3.05, "mean_absolute_difference_as_percent_of_the_mean_size": 27.6, "mean_absolute_difference_in_changes_between_members_as_percent_of_their_mean_size": 10.3}, "CCSD(T) against ωB97M-V": {"on_each_member's_sign": {"agree": 2, "disagree": 0}, "on_each_pair's_order": {"agree": 1, "disagree": 0}, "mean_difference": 3.55, "mean_absolute_difference_as_percent_of_the_mean_size": 32.1, "mean_absolute_difference_in_changes_between_members_as_percent_of_their_mean_size": 3.4}}}, {"quantity": "the product's shortest bond from the centre to that ligand, in Å", "methods_and_checks": ["B3LYP-D4 in C-PCM water, with no outer waters. Each species' form was chosen by ωB97M-V, allowing for outer waters, and so needn't be its lowest without them, or in another method."], "members": [{"member": "q = 0", "note": "In [PtCl₃(OH)(H₂O)₂].", "B3LYP-D4": 2.297}, {"member": "q = −2", "note": "In [PtCl₃(OH)₃]²⁻.", "B3LYP-D4": 2.385}]}]}